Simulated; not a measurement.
{"series": "Wet etching of Zn(OH)(H₂O)₂–SH, with 3 further water molecules", "what_changes": "the etchant", "about": "These values are gathered from the members' own records, and the series may have further members that aren't given here. A pair of members is compared in the methods that have both. The methods disagree on it if two put it in opposite orders, each by more than any stated margin, and it's otherwise too close to tell if one is within that margin. Signs are counted likewise. A percentage is null where the mean size is within the margin. Agreement between methods doesn't show that they're right.", "quantities": [{"quantity": "the free-energy barrier at 25 °C, in kJ/mol, as the largest rise from the separate reactants, their complex or an intermediate", "methods_and_checks": ["Each cluster is a free molecule, whose name gives the bond that breaks after a dash, or as atoms 1 and 2 of its SMILES, and one step's rate isn't a film's etch rate. The functionals' values are def2-TZVPD single points by PySCF 2.15.1, in SMD water unless another continuum is named, on B3LYP-D4's structures, which a learned potential proposed, and with B3LYP-D4's vibrations. Any CCSD(T) is Psi4 1.11's DLPNO, with MP2's correction to the basis limit and ωB97M-V's solvation. The separate reactants are the cluster alone, and the etchant with its waters, each at 1 mol/L but for water, which is pure. Every method's barrier is along the path whose top is the lowest found by ωB97M-V, though it may start from a minimum beside that path, and every method's highest free energy is on that same path, which needn't be the lowest by the other methods. These calculations missed their check against measurements. ωB97M-V's barriers are 13 kJ/mol (17%) off on average for molecules in water, and order 49 of 53 clearly different pairs rightly, but its differences are about as far off as the measured ones are large. Against films' etch rates it's 27 kJ/mol (30%) off for Si, Ge and their compounds, and 44 (54%) too low for metals' oxides. It orders only 24 of 35 clear pairs of films rightly, and wrongly makes nitride faster than silica in dilute HF, and Ge slower than Si in H₂O₂.", "A metal starts with at most four neighbours here, fewer than it has in many solids, and so may react far more easily than its film. Its levels include its uptake of water, which is taken to be fast, so they aren't like for like with a nonmetal's. It can take up only the case's own few waters, which it shares with any second metal, so it may still have too few.", {"for": ["OH⁻", "H₃O⁺ (hydrolysis)"], "about": "Water's own path also runs in such a bath, so a barrier above water's doesn't mean that this etchant slows the step."}, {"for": ["HCl", "HBr"], "about": "The etchant's parts start together, and the cost of bringing them together from a dilute bath is left out."}, {"for": ["H₂O₂, as an oxidant"], "about": "In our oxidations by peroxides, ωB97M-V is on average 14 kJ/mol (about 12% of the barrier) above CCSD(T) at 100 highest saddles whose O–O is over 1.7 Å, by up to 49, but on average level with it at 292 shorter ones. So a barrier with a long O–O is probably too high, and its choice between two mechanisms with unlike O–O lengths is unreliable."}, {"for": ["H₂O₂, as an oxidant", "Br₂, as an oxidant"], "about": "The products' complex is the lowest oxidised form that was found, which may lie further steps beyond the last saddle."}], "members": [{"member": "water", "note": "Hydrolysis.", "ωB97M-V": 62.6, "PBE0-D3(BJ)": 69.7, "r²SCAN-D4": 63.7, "LC-ωPBE-D3(BJ)": 67.6, "ωB97M-V in C-PCM": 62.9}, {"member": "OH⁻", "note": "Hydrolysis.", "ωB97M-V": 58.9, "PBE0-D3(BJ)": 60.6, "r²SCAN-D4": 61.1, "LC-ωPBE-D3(BJ)": 62.7, "ωB97M-V in C-PCM": 65.8}, {"member": "H₃O⁺ (hydrolysis)", "note": "Hydrolysis.", "ωB97M-V": 55.6, "PBE0-D3(BJ)": 65.5, "r²SCAN-D4": 55.9, "LC-ωPBE-D3(BJ)": 65.0, "ωB97M-V in C-PCM": 57.3}, {"member": "HF", "note": "Binding first.", "ωB97M-V": 66.3, "PBE0-D3(BJ)": 72.8, "r²SCAN-D4": 65.1, "LC-ωPBE-D3(BJ)": 74.4, "ωB97M-V in C-PCM": 65.5}, {"member": "H₃PO₄", "note": "Binding first.", "ωB97M-V": 55.5, "PBE0-D3(BJ)": 60.4, "r²SCAN-D4": 53.5, "LC-ωPBE-D3(BJ)": 58.9, "ωB97M-V in C-PCM": 53.0}, {"member": "HCl", "note": "Binding first. Its zero leaves out the coming together of Cl⁻ and H₃O⁺ from a dilute bath, whose free energy is +22 kJ/mol by ωB97M-V at 1 mol/L, from three waters round each.", "ωB97M-V": 61.5, "PBE0-D3(BJ)": 64.7, "r²SCAN-D4": 63.4, "LC-ωPBE-D3(BJ)": 68.2, "ωB97M-V in C-PCM": 59.0}, {"member": "HBr", "note": "Direct. Its zero leaves out the coming together of Br⁻ and H₃O⁺ from a dilute bath, whose free energy is +25 kJ/mol by ωB97M-V at 1 mol/L, from three waters round each.", "ωB97M-V": 58.9, "PBE0-D3(BJ)": 69.6, "r²SCAN-D4": 62.9, "LC-ωPBE-D3(BJ)": 67.8, "ωB97M-V in C-PCM": 53.4}, {"member": "H₂O₂, as an oxidant", "note": "Oxidation in several steps.", "ωB97M-V": 126.1, "PBE0-D3(BJ)": 113.2, "r²SCAN-D4": 71.3, "LC-ωPBE-D3(BJ)": 151.9, "ωB97M-V in C-PCM": 133.1}, {"member": "Br₂, as an oxidant", "note": "Oxidation in several steps. Its record lists a doubt.", "ωB97M-V": 50.0, "PBE0-D3(BJ)": 50.8, "r²SCAN-D4": 51.0, "LC-ωPBE-D3(BJ)": 53.1, "ωB97M-V in C-PCM": 46.5}], "agreement": {"margin": 4.0, "all methods": {"on_each_member's_sign": {"agree": 9, "disagree": 0}, "on_each_pair's_order": {"agree": 18, "disagree": 4, "too_close_to_tell": 14}}, "PBE0-D3(BJ) against ωB97M-V": {"on_each_member's_sign": {"agree": 9, "disagree": 0}, "on_each_pair's_order": {"agree": 22, "disagree": 0, "too_close_to_tell": 14}, "mean_difference": 3.54, "mean_absolute_difference_as_percent_of_the_mean_size": 9.7, "mean_absolute_difference_in_changes_between_members_as_percent_of_their_mean_size": 38.4}, "r²SCAN-D4 against ωB97M-V": {"on_each_member's_sign": {"agree": 9, "disagree": 0}, "on_each_pair's_order": {"agree": 20, "disagree": 0, "too_close_to_tell": 16}, "mean_difference": -5.28, "mean_absolute_difference_as_percent_of_the_mean_size": 11.5, "mean_absolute_difference_in_changes_between_members_as_percent_of_their_mean_size": 72.1}, "LC-ωPBE-D3(BJ) against ωB97M-V": {"on_each_member's_sign": {"agree": 9, "disagree": 0}, "on_each_pair's_order": {"agree": 22, "disagree": 0, "too_close_to_tell": 14}, "mean_difference": 8.24, "mean_absolute_difference_as_percent_of_the_mean_size": 12.5, "mean_absolute_difference_in_changes_between_members_as_percent_of_their_mean_size": 34.6}, "ωB97M-V in C-PCM against ωB97M-V": {"on_each_member's_sign": {"agree": 9, "disagree": 0}, "on_each_pair's_order": {"agree": 22, "disagree": 0, "too_close_to_tell": 14}, "mean_difference": 0.122, "mean_absolute_difference_as_percent_of_the_mean_size": 5.2, "mean_absolute_difference_in_changes_between_members_as_percent_of_their_mean_size": 26.1}}}, {"quantity": "the path's highest free energy above the separate reactants at 25 °C, in kJ/mol", "methods_and_checks": ["Each cluster is a free molecule, whose name gives the bond that breaks after a dash, or as atoms 1 and 2 of its SMILES, and one step's rate isn't a film's etch rate. The functionals' values are def2-TZVPD single points by PySCF 2.15.1, in SMD water unless another continuum is named, on B3LYP-D4's structures, which a learned potential proposed, and with B3LYP-D4's vibrations. Any CCSD(T) is Psi4 1.11's DLPNO, with MP2's correction to the basis limit and ωB97M-V's solvation. The separate reactants are the cluster alone, and the etchant with its waters, each at 1 mol/L but for water, which is pure. Every method's barrier is along the path whose top is the lowest found by ωB97M-V, though it may start from a minimum beside that path, and every method's highest free energy is on that same path, which needn't be the lowest by the other methods. These calculations missed their check against measurements. ωB97M-V's barriers are 13 kJ/mol (17%) off on average for molecules in water, and order 49 of 53 clearly different pairs rightly, but its differences are about as far off as the measured ones are large. Against films' etch rates it's 27 kJ/mol (30%) off for Si, Ge and their compounds, and 44 (54%) too low for metals' oxides. It orders only 24 of 35 clear pairs of films rightly, and wrongly makes nitride faster than silica in dilute HF, and Ge slower than Si in H₂O₂.", "A metal starts with at most four neighbours here, fewer than it has in many solids, and so may react far more easily than its film. Its levels include its uptake of water, which is taken to be fast, so they aren't like for like with a nonmetal's. It can take up only the case's own few waters, which it shares with any second metal, so it may still have too few.", {"for": ["OH⁻", "H₃O⁺ (hydrolysis)"], "about": "Water's own path also runs in such a bath, so a barrier above water's doesn't mean that this etchant slows the step."}, {"for": ["HCl", "HBr"], "about": "The etchant's parts start together, and the cost of bringing them together from a dilute bath is left out."}, {"for": ["H₂O₂, as an oxidant"], "about": "In our oxidations by peroxides, ωB97M-V is on average 14 kJ/mol (about 12% of the barrier) above CCSD(T) at 100 highest saddles whose O–O is over 1.7 Å, by up to 49, but on average level with it at 292 shorter ones. So a barrier with a long O–O is probably too high, and its choice between two mechanisms with unlike O–O lengths is unreliable."}, {"for": ["H₂O₂, as an oxidant", "Br₂, as an oxidant"], "about": "The products' complex is the lowest oxidised form that was found, which may lie further steps beyond the last saddle."}], "members": [{"member": "water", "ωB97M-V": 55.5, "PBE0-D3(BJ)": 51.8, "r²SCAN-D4": 43.6, "LC-ωPBE-D3(BJ)": 59.4, "ωB97M-V in C-PCM": 42.1}, {"member": "OH⁻", "ωB97M-V": 29.9, "PBE0-D3(BJ)": 27.9, "r²SCAN-D4": 22.1, "LC-ωPBE-D3(BJ)": 39.0, "ωB97M-V in C-PCM": 10.3}, {"member": "H₃O⁺ (hydrolysis)", "ωB97M-V": 13.1, "PBE0-D3(BJ)": 17.8, "r²SCAN-D4": 11.8, "LC-ωPBE-D3(BJ)": 25.6, "ωB97M-V in C-PCM": 0.4}, {"member": "HF", "ωB97M-V": 25.7, "PBE0-D3(BJ)": 29.4, "r²SCAN-D4": 19.6, "LC-ωPBE-D3(BJ)": 37.1, "ωB97M-V in C-PCM": 16.2}, {"member": "H₃PO₄", "ωB97M-V": -0.2, "PBE0-D3(BJ)": -6.9, "r²SCAN-D4": -11.4, "LC-ωPBE-D3(BJ)": -0.1, "ωB97M-V in C-PCM": -13.8}, {"member": "HCl", "ωB97M-V": -16.2, "PBE0-D3(BJ)": -17.2, "r²SCAN-D4": -12.2, "LC-ωPBE-D3(BJ)": -9.9, "ωB97M-V in C-PCM": -35.2}, {"member": "HBr", "ωB97M-V": -18.0, "PBE0-D3(BJ)": -10.1, "r²SCAN-D4": -11.7, "LC-ωPBE-D3(BJ)": -7.0, "ωB97M-V in C-PCM": -36.7}, {"member": "H₂O₂, as an oxidant", "ωB97M-V": 122.3, "PBE0-D3(BJ)": 99.5, "r²SCAN-D4": 53.9, "LC-ωPBE-D3(BJ)": 150.8, "ωB97M-V in C-PCM": 112.8}, {"member": "Br₂, as an oxidant", "ωB97M-V": 14.8, "PBE0-D3(BJ)": 4.4, "r²SCAN-D4": 4.3, "LC-ωPBE-D3(BJ)": 12.1, "ωB97M-V in C-PCM": -1.7}], "agreement": {"margin": 4.0, "all methods": {"on_each_member's_sign": {"agree": 6, "disagree": 0, "too_close_to_tell": 3}, "on_each_pair's_order": {"agree": 31, "disagree": 1, "too_close_to_tell": 4}}, "PBE0-D3(BJ) against ωB97M-V": {"on_each_member's_sign": {"agree": 8, "disagree": 0, "too_close_to_tell": 1}, "on_each_pair's_order": {"agree": 32, "disagree": 0, "too_close_to_tell": 4}, "mean_difference": -3.37, "mean_absolute_difference_as_percent_of_the_mean_size": 21.3, "mean_absolute_difference_in_changes_between_members_as_percent_of_their_mean_size": 22.6}, "r²SCAN-D4 against ωB97M-V": {"on_each_member's_sign": {"agree": 8, "disagree": 0, "too_close_to_tell": 1}, "on_each_pair's_order": {"agree": 31, "disagree": 0, "too_close_to_tell": 5}, "mean_difference": -11.9, "mean_absolute_difference_as_percent_of_the_mean_size": 43.1, "mean_absolute_difference_in_changes_between_members_as_percent_of_their_mean_size": 43.7}, "LC-ωPBE-D3(BJ) against ωB97M-V": {"on_each_member's_sign": {"agree": 8, "disagree": 0, "too_close_to_tell": 1}, "on_each_pair's_order": {"agree": 33, "disagree": 0, "too_close_to_tell": 3}, "mean_difference": 8.9, "mean_absolute_difference_as_percent_of_the_mean_size": 28.9, "mean_absolute_difference_in_changes_between_members_as_percent_of_their_mean_size": 21.4}, "ωB97M-V in C-PCM against ωB97M-V": {"on_each_member's_sign": {"agree": 6, "disagree": 0, "too_close_to_tell": 3}, "on_each_pair's_order": {"agree": 33, "disagree": 1, "too_close_to_tell": 2}, "mean_difference": -14.7, "mean_absolute_difference_as_percent_of_the_mean_size": 44.8, "mean_absolute_difference_in_changes_between_members_as_percent_of_their_mean_size": 9.9}}}, {"quantity": "the free energy of the whole reaction with the neutral reagent, between separate molecules with no explicit water at 25 °C, in kJ/mol", "methods_and_checks": ["Each cluster is a free molecule, whose name gives the bond that breaks after a dash, or as atoms 1 and 2 of its SMILES, and one step's rate isn't a film's etch rate. The functionals' values are def2-TZVPD single points by PySCF 2.15.1, in SMD water unless another continuum is named, on B3LYP-D4's structures, which a learned potential proposed, and with B3LYP-D4's vibrations. Any CCSD(T) is Psi4 1.11's DLPNO, with MP2's correction to the basis limit and ωB97M-V's solvation. The separate reactants are the cluster alone, and the etchant with its waters, each at 1 mol/L but for water, which is pure.", "Against eight measured equilibria, ωB97M-V's net reactions are 28 kJ/mol (109%) too favourable for the four in which HF replaces a borate's OH, and 6 (47%) off on average for the rest.", {"for": ["HF"], "about": "Against the NBS tables (Wagman et al., J. Phys. Chem. Ref. Data 11, Suppl. 2, 1982), ωB97M-V in SMD hydrates a lone HF 14 kJ/mol (43%) too weakly, and a water 4 kJ/mol (16%) too strongly, which by itself makes the side with HF too high."}], "members": [{"member": "water", "ωB97M-V": 48.8, "PBE0-D3(BJ)": 55.0, "r²SCAN-D4": 49.5, "LC-ωPBE-D3(BJ)": 49.7, "CCSD(T)": 47.3, "ωB97M-V in C-PCM": 52.8}, {"member": "HF", "ωB97M-V": -4.1, "PBE0-D3(BJ)": 2.8, "r²SCAN-D4": -3.8, "LC-ωPBE-D3(BJ)": -5.2, "CCSD(T)": -2.3, "ωB97M-V in C-PCM": -2.1}, {"member": "H₃PO₄", "note": "The form of O=P(O)(O)[O][Zn]([OH])(<-[OH2])<-[OH2] that is used has O(P) and OH₂(Zn) in place of the named form's OH(P) and OH(Zn), since none was found that is clearly lower by ωB97M-V.", "ωB97M-V": -22.7, "PBE0-D3(BJ)": -21.2, "r²SCAN-D4": -22.9, "LC-ωPBE-D3(BJ)": -27.0, "CCSD(T)": -22.3, "ωB97M-V in C-PCM": -4.9}, {"member": "HCl", "ωB97M-V": -57.0, "PBE0-D3(BJ)": -54.1, "r²SCAN-D4": -55.3, "LC-ωPBE-D3(BJ)": -55.3, "CCSD(T)": -55.3, "ωB97M-V in C-PCM": -56.6}, {"member": "HBr", "ωB97M-V": -71.1, "PBE0-D3(BJ)": -69.1, "r²SCAN-D4": -68.6, "LC-ωPBE-D3(BJ)": -69.6, "CCSD(T)": -69.6, "ωB97M-V in C-PCM": -70.4}, {"member": "H₂O₂, as an oxidant", "ωB97M-V": -152.2, "PBE0-D3(BJ)": -148.4, "r²SCAN-D4": -150.2, "LC-ωPBE-D3(BJ)": -152.7, "CCSD(T)": -158.6, "ωB97M-V in C-PCM": -150.2}, {"member": "Br₂, as an oxidant", "ωB97M-V": -99.7, "PBE0-D3(BJ)": -97.5, "r²SCAN-D4": -97.4, "LC-ωPBE-D3(BJ)": -99.6, "CCSD(T)": -95.5, "ωB97M-V in C-PCM": -99.3}], "agreement": {"margin": 4.0, "all methods": {"on_each_member's_sign": {"agree": 6, "disagree": 0, "too_close_to_tell": 1}, "on_each_pair's_order": {"agree": 20, "disagree": 0, "too_close_to_tell": 1}}, "PBE0-D3(BJ) against ωB97M-V": {"on_each_member's_sign": {"agree": 6, "disagree": 0, "too_close_to_tell": 1}, "on_each_pair's_order": {"agree": 21, "disagree": 0}, "mean_difference": 3.64, "mean_absolute_difference_as_percent_of_the_mean_size": 5.6, "mean_absolute_difference_in_changes_between_members_as_percent_of_their_mean_size": 3.1}, "r²SCAN-D4 against ωB97M-V": {"on_each_member's_sign": {"agree": 6, "disagree": 0, "too_close_to_tell": 1}, "on_each_pair's_order": {"agree": 21, "disagree": 0}, "mean_difference": 1.33, "mean_absolute_difference_as_percent_of_the_mean_size": 2.1, "mean_absolute_difference_in_changes_between_members_as_percent_of_their_mean_size": 1.6}, "LC-ωPBE-D3(BJ) against ωB97M-V": {"on_each_member's_sign": {"agree": 7, "disagree": 0}, "on_each_pair's_order": {"agree": 21, "disagree": 0}, "mean_difference": -0.243, "mean_absolute_difference_as_percent_of_the_mean_size": 2.2, "mean_absolute_difference_in_changes_between_members_as_percent_of_their_mean_size": 2.9}, "CCSD(T) against ωB97M-V": {"on_each_member's_sign": {"agree": 6, "disagree": 0, "too_close_to_tell": 1}, "on_each_pair's_order": {"agree": 21, "disagree": 0}, "mean_difference": 0.243, "mean_absolute_difference_as_percent_of_the_mean_size": 3.8, "mean_absolute_difference_in_changes_between_members_as_percent_of_their_mean_size": 4.7}, "ωB97M-V in C-PCM against ωB97M-V": {"on_each_member's_sign": {"agree": 6, "disagree": 0, "too_close_to_tell": 1}, "on_each_pair's_order": {"agree": 20, "disagree": 0, "too_close_to_tell": 1}, "mean_difference": 3.9, "mean_absolute_difference_as_percent_of_the_mean_size": 6.0, "mean_absolute_difference_in_changes_between_members_as_percent_of_their_mean_size": 7.2}}}]}